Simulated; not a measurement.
{"formula": "Mg2SnSiAs4", "space_group": "I-4", "property": "point defect", "of": {"defect": "P on Si's site"}, "method": {"name": "r²SCAN+rVV10 supercell at one k-point, searched from several starting structures in PBEsol, corrected for its size, and set against HSE06's band edges", "program": "VASP 6.6.1, with our DFT code for the band edges and the permittivity, and pydefect 0.10.1 for the correction"}, "notes": ["Charges from +1 to −3 were calculated, in a supercell of 48 atoms whose images lie 11.0 Å apart. There, at one mean-value k-point, away from Γ, VASP relaxed 20 defect structures with PBEsol, and then, with r²SCAN+rVV10, the best at each charge that the defect held. A relaxation stops, often at its first step in the second functional, once it is predicted to gain under 4 meV more in the first or 8 meV in the second, and that gain is counted. One that runs out of steps may have up to 50 meV left. The size correction (after Kumagai and Oba) uses a static permittivity of 11.3 to 11.8 by axis.", "The remaining notes are on the crystal's structure and ground state.", "The gap in r²SCAN+rVV10 is typically 20 to 30% too narrow, by our tests."], "caution": "Some of these results are doubtful; see the notes after them.", "structure": {"cell": {"a": 5.979, "c": 11.294}, "sites": [["Mg", "2a", 0, 0, 0], ["Mg", "2c", 0, 0.5, 0.25], ["Sn", "2b", 0, 0, 0.5], ["Si", "2d", 0, 0.5, 0.75], ["As", "8g", 0.2297, 0.268, 0.8665]], "relaxed_in": "r²SCAN+rVV10", "starting_structure": "a calculated one from the Open Quantum Materials Database"}, "values": {"host_band_gap_eV": 1.89, "stable_charges": [1, 0, -1], "transition_levels": [{"charges": "+1/0", "above_valence_band_eV": 1.41, "below_conduction_band_eV": 0.48}, {"charges": "0/-1", "above_valence_band_eV": 1.57, "below_conduction_band_eV": 0.32}], "formation_energy_with_fermi_level_at_valence_band_top_eV": {"+1": 0.3, "0": 1.71, "-1": 3.27, "-2": 5.43, "-3": 7.45}, "formation_energy_with_fermi_level_in_mid_gap_eV": 1.25, "growth_for_these_energies": {"favours_the_defect": "most", "chemical_potentials_from_elements_at_0_K_eV": {"P": -0.28, "Si": -0.26}, "in_equilibrium_with": ["solid MgSiAs₂ from the Materials Project", "solid Mg₃As₂ from the Materials Project", "solid MgAs₄ from the Materials Project", "solid MgSiP₂ from the Materials Project"]}, "unpaired_electrons": {"+1": 0, "0": 1, "-1": 0}, "capture_of_a_carrier": {"charge_before": 0, "captures": "hole", "zero_phonon_line_eV": 1.41, "relaxation_energy_eV": 0.19, "mean_phonon_energy_meV": 26, "huang_rhys_factor": 7.4, "classical_barrier_to_nonradiative_capture_eV": 1.91, "emission_peak_if_radiative_eV": 1.21, "emission_width_at_300_K_eV": 0.25}}, "ground_state": {"method": "r²SCAN+rVV10", "program": "our DFT code", "energy_above_hull_meV_per_atom": 3, "magnetic_order": "none"}, "notes_on_the_results": {"notes": ["Aligned by the mean electrostatic potential, HSE06's valence-band top lies 0.19 eV below r²SCAN+rVV10's, and its conduction-band bottom 0.12 eV above r²SCAN+rVV10's, whose gap is 1.58 eV with the supercell's settings. These values leave out spin–orbit coupling, which narrows the ground state's gap by 0.06 eV. Unless it is said below, a deep level stays put while those edges move, so its depth changes by that edge's shift.", "At a charge of +1, it has 4 As at 2.32 Å, where Si had 4 As at 2.35 Å. At a charge of 0, with one unpaired electron and 75% of the atoms' spin on one P and four As, it has 4 As at 2.39 Å, where Si had 4 As at 2.35 Å. At a charge of −1, it has 3 As at 2.33 Å, where Si had 4 As at 2.35 Å (of which 1 As is now 3.57 Å away), and lies 1.5 Å off the site.", "At a charge of −3 it or the atoms near it can rearrange, but the best such structure that was found misses being stable by 0.39 eV where it comes nearest: it has 3 As at 2.29 to 2.41 Å, where Si had 4 As at 2.35 Å (of which 1 As is now 3.59 Å away), and lies 1.6 Å off the site.", "These energies put the crystal 3 meV per atom above its competing phases of other formulas, which is within the functional's error, so it is taken as level with them, which narrows the chemical potentials' range or fixes them.", "At a charge of 0 the defect can capture a hole from the valence-band top, which frees 1.41 eV. The atoms then move, by 2.2 amu^½ Å in mass-weighted distance, and give 0.19 eV to phonons, so the emission peaks at 1.21 eV. Of that relaxation, 0.04 eV is the correction for the cell's size, mostly for the ions' polarisation beyond it. The motion and its forces are only those within the cell. By the forces that set off that motion, the phonons' mean energy is 26 meV, and so the Huang–Rhys factor is 7.4. That makes the band 0.17 eV wide at half its height in the cold, and 0.25 eV at 300 K. The two states' parabolas cross 1.9 eV up, which is the classical barrier to capture without light. Any error in HSE06's gap passes into these energies. Stiff modes rule the phonons' mean energy, so the Huang–Rhys factor is a lower bound. In our tests in GaN, this method's emission peaks were 0.15 to 0.9 eV too low.", "At a charge of −3 at least one starting structure didn't settle, or rearranged the whole cell, and is left out.", "These further numbers aren't settled. At a charge of 0 the search for a trapped electron found one that is bound by 0.57 eV, but only 21% of it lies on its leading atom. The distortion that traps the electron costs 0.20 eV, so that its light would peak at 1.12 eV.", "The charge 0 is stable by only 0.08 eV, which is within this method's error, so it may not be stable at all. Only the nearest neighbours are listed, so longer bonds may be left out."], "on_the_method": {"known_error": "Twenty donors' levels were 0.15 eV from measured ones on average, but the seven deeper than 0.1 eV were 0.4 off and the worst 1.4; formation energies were 0.5 eV off for Schottky and Frenkel pairs, nearly all in halides, and a like calculation of neutral oxygen vacancies was 0.8 eV off."}}, "run_times": {"this_property": ["Our DFT code, r²SCAN single point, 2 runs (8 atoms): 8 s (4×4×4 k-mesh) and 13 s (200 k-points) on 4 vCPUs (AMD EPYC).", "Our DFT code, r²SCAN single point with band energies, 2 runs (8 atoms, 4×4×4 k-mesh): 10 s (bands at 18 k-points) and 19 s (bands at 62 k-points) on 4 vCPUs (AMD EPYC).", "Our DFT code, HSE06 single point with band energies (8 atoms, 4×4×4 k-mesh, bands at 3 k-points): 59 s on 16 vCPUs (AMD EPYC).", "Our DFT code, r²SCAN single point with band energies (8 atoms, 5×5×5 k-mesh, bands at 4 k-points): 9 s on 4 vCPUs (AMD EPYC).", "Our DFT code, r²SCAN DFPT Γ-point phonons, permittivity and Born charges with their ground state (8 atoms, 75 k-points, 7×7×7 k-mesh for the density and further k-points of its own for the field's response): 69 s on 16 vCPUs (AMD EPYC).", "pydefect, finite-size charge corrections, 26 runs: 2 to 3 s each on 4 vCPUs (AMD EPYC), summing to 55 s.", "Its runs, timed or not, include those on the perfect crystal, and any on an element, but not those behind its hull of competing phases."]}}